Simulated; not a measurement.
{"formula": "Mg3MnTa3N8", "space_group": "R-3m", "property": "band gap", "method": {"name": "HSE06, without phonons or spin–orbit coupling", "program": "dft", "known_error": "In our tests HSE06 left no gap in two magnets that are measured to have one of about 1 eV or more."}, "notes": ["The calculation keeps the crystal's symmetry, so it could miss a gap that needs orbitals or charges to order, or atoms to pair.", "The remaining notes are on the crystal's structure and ground state.", "r²SCAN can give a metal moments that are too large, or that the real one lacks, and can choose the wrong order."], "caution": "The crystal's structure or ground state is in some doubt; see the notes after the results.", "structure": {"cell": {"a": 6.054, "c": 15.209}, "sites": [["Mg", "9d", 0.5, 0, 0.5], ["Mn", "3a", 0, 0, 0], ["Ta", "9e", 0.5, 0, 0], ["N", "6c", 0, 0, 0.253], ["N", "18h", 0.1613, 0.8387, 0.074]], "relaxed_in": "r²SCAN", "starting_structure": "a calculated one from the Alexandria database"}, "values": {"band_gap_eV": 0.0}, "ground_state": {"method": "r²SCAN", "program": "dft", "energy_above_hull_meV_per_atom": 83, "band_gap_eV": 0.0, "band_gap_with_spin_orbit_eV": 0.0, "magnetic_order": "antiferromagnetic"}, "notes_on_the_results": {"notes": ["The remaining notes are on the crystal's structure and ground state.", "The ground state's Fermi level lies about 0.8 eV above a gap of about 0.7 eV, with 2 electrons between them for every 30 atoms.", "Without a U, r²SCAN may turn an insulating nitride with moments into a metal: in our tests HSE06 opened a gap of over 0.3 eV in 12 of 40 such metals."]}, "run_times": {"this_property": ["HSE06 single point with band energies (30 atoms, 49 k-points, bands at 6 k-points, spin-polarised): 85 s on 16 vCPUs (AMD EPYC).", "HSE06 single point with band energies (30 atoms, 49 k-points, bands at 6 k-points, spin-polarised): 53 s on 32 vCPUs (AMD EPYC).", "PBEsol+U single point, 6 runs (30 atoms, 16 k-points, spin-polarised): 8 to 13 s each on 4 vCPUs (Intel Xeon), summing to 70 s.", "PBEsol+U search for the lowest filling of the orbitals (30 atoms, 16 k-points, spin-polarised, light settings): 25 s on 4 vCPUs (Intel Xeon).", "Together these used 57 vCPU-minutes."]}}